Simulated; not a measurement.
{"formula": "TiTa3Nb2", "space_group": "Cmmm", "property": "relaxed structure and formation energy", "method": {"name": "r²SCAN", "program": "dft", "known_error": "On alloys and other crystals with few anions or none in our tests, it missed measured formation enthalpies by 0.05 eV per atom and volumes by 1.5% on average. Its competing phases and elements may have used any of our builds. Put on one zero, their energies agreed within 0.13 meV per atom in nine of ten, but about one magnetic run in fifty ended in another state."}, "notes": ["A learned potential took the relaxation's first steps, and DFT finished it. No distortion of lower symmetry was looked for, except any that an order of spins or orbitals brings, so the crystal may be unstable against one.", "The values with spin–orbit coupling rest on a further run, with no atom moved and the spins started along c. All the others leave it out.", "The hull is built from a list of measured and predicted phases of these elements, in the same method. Most of those were relaxed by a learned potential and then loosely by DFT, which in a few left the potential's cell as it was.", "In our tests the cohesive energies of 22 transition metals missed by 0.4 eV per atom on average, and a compound carries its elements' errors in proportion.", "The states at the Fermi level are averaged over about 0.1 eV.", "A label such as Ta1 counts that element's sites, in the structure's order.", "The formation energy is relative to ω-Ti (lower in r²SCAN than its usual form), bcc Ta and bcc Nb.", "Our list of phases has no other structure of this formula, so none was compared.", "r²SCAN can give a metal moments that are too large, or that the real one lacks, and can choose the wrong order."], "values": {"formation_energy_eV_per_atom": 0.035, "energy_above_hull_meV_per_atom": 41, "cohesive_energy_eV_per_atom": 6.87, "band_gap_eV": 0.0, "states_at_fermi_level_per_eV_per_atom": 1.33, "unenhanced_sommerfeld_coefficient_mJ_per_K2_per_mol_of_atoms": 3.13, "density_g_per_cm3": 12.0, "volume_Å3_per_atom": 17.9, "magnetic_order": "antiferromagnetic", "kind_of_order_is_decided_in_this_method": true, "net_moment_μB_per_formula_unit": 0.0, "formation_energy_with_spin_orbit_eV_per_atom": 0.032, "band_gap_with_spin_orbit_eV": 0.0, "states_at_fermi_level_with_spin_orbit_per_eV_per_atom": 1.35, "dimensions_of_bonding": 3, "is_polar": false, "nearest_neighbours_Å": {"Ta–Nb": 2.85, "Ti–Ta": 2.85}, "neighbours": {"Ti": "8 Ta (4 at 2.85 and 4 at 3.29 Å), 4 Nb at 2.85 Å and 2 Ti at 3.31 Å", "Ta1": "4 Ti at 2.85 Å, 6 Ta (4 at 2.86 and 2 at 3.31 Å) and 4 Nb at 3.28 Å", "Ta2": "6 Nb (4 at 2.85 and 2 at 2.87 Å), 6 Ta (2 at 2.86, 2 at 3.29 and 2 at 3.31 Å) and 2 Ti at 3.29 Å", "Nb": "8 Ta (4 at 2.85, 2 at 2.87 and 2 at 3.28 Å), 2 Ti at 2.85 Å and 4 Nb (2 at 3.30 and 2 at 3.31 Å)"}, "lowest_mixture_of_other_formulas": [{"formula": "Ta2Nb3", "space_group": "C2/m", "share_of_atoms": 0.556, "formation_energy_eV_per_atom": -0.005, "structure_is_by_analogy": true}, {"formula": "Ta", "space_group": "P-42_1m", "share_of_atoms": 0.278, "formation_energy_eV_per_atom": -0.01, "lies_below_the_elements_reference": true, "structure_is_from": "the Materials Project"}, {"formula": "Ti", "share_of_atoms": 0.167}], "energy_above_that_mixture_meV_per_atom": 41}, "structure": {"cell": {"a": 4.635, "b": 13.994, "c": 3.312}, "sites": [["Ti", "2a", 0, 0, 0], ["Ta", "2c", 0.5, 0, 0.5], ["Ta", "4i", 0, 0.3336, 0], ["Nb", "4j", 0, 0.1662, 0.5]], "relaxed_in": "r²SCAN", "before_relaxation": {"source": "a calculated one from the Alexandria database", "space_group": "Cmmm", "cell": {"a": 4.665, "b": 14.01, "c": 3.309}, "sites": [["Ti", "2a", 0, 0, 0], ["Ta", "2c", 0.5, 0, 0.5], ["Ta", "4i", 0, 0.3342, 0], ["Nb", "4j", 0, 0.1655, 0.5]]}}, "notes_on_the_results": {"notes": ["The relaxed crystal is itself among the listed phases, one from Alexandria."]}, "run_times": {"relaxation_and_ground_state": ["The learned potential PET-MAD, first guess at the structure, which DFT may not use (6 atoms): 8 s on 4 vCPUs (Intel Xeon).", "r²SCAN single point, 9 runs: from 7 s (6 atoms, 288 k-points, light settings) to 30 s (12 atoms, 144 k-points, spin-polarised, light settings) on 4 vCPUs, summing to 2.3 min.", "r²SCAN single point (12 atoms, 144 k-points, spin-polarised, light settings): 10 s on 16 vCPUs (Intel Xeon).", "r²SCAN single point (24 atoms, 132 k-points, spin-polarised, light settings): 6 s on one H100 GPU.", "r²SCAN relaxation (6 atoms, 336 k-points, spin-polarised, 5 steps): 21 s on 4 vCPUs (AMD EPYC 9R45).", "r²SCAN relaxation (6 atoms, 864 k-points, spin-polarised, 5 steps): 5 s on one H100 GPU.", "r²SCAN single point (12 atoms, 144 k-points, spin-polarised, light settings): 22 s on 16 vCPUs (AMD EPYC).", "r²SCAN single point, 3 runs (spin-polarised): from 21 s (6 atoms, 864 k-points) to 2.4 min (24 atoms, 80 k-points, light settings) on 4 vCPUs, summing to 3.6 min.", "r²SCAN relaxation (12 atoms, 200 k-points, spin-polarised, 6 steps): 17 s on 16 vCPUs (AMD EPYC).", "r²SCAN relaxation, 2 runs (spin-polarised): 4 s (6 atoms, 864 k-points, 4 steps) and 6 s (12 atoms, 432 k-points, 5 steps) on one H100 GPU.", "r²SCAN single point with band energies (12 atoms, 432 k-points, bands at 188 k-points, spin-polarised): 2.1 min on 4 vCPUs (Intel Xeon 6975P-C).", "r²SCAN single point with density of states (12 atoms, 135 k-points, 1,080-point k-mesh for the density of states, spin-polarised): 2.0 min on 4 vCPUs (Intel Xeon Platinum 8375C).", "r²SCAN+SOC single point with density of states (12 atoms, 135 k-points, 1,080-point k-mesh for the density of states): 61 s on 16 vCPUs (AMD EPYC).", "Together these used 71 vCPU-minutes and 20 s of an H100."]}}